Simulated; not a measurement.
{"formula": "CuCrSnS4", "space_group": "Imma", "property": "magnetic ground state among collinear orders", "method": {"name": "r²SCAN", "program": "dft", "known_error": "On insulators without a U in our tests, it told rightly whether a magnet has a net moment or is an antiferromagnet in 124 of 135, missed measured ordered moments by 0.4 μB on average, and gave an order to 9 of 22 that really have none. Its competing phases and elements may have used one too. Put on one zero, their energies agreed within 0.13 meV per atom in nine of ten, but about one magnetic run in fifty ended in another state."}, "notes": ["The moments are spins alone, and a site's is that within a sphere whose radius is about 0.4 of its atom's shortest bond.", "A label such as S1 counts that element's sites, in the structure's order.", "The values with spin–orbit coupling rest on a further run, with no atom moved and the spins started along c. All the others leave it out."], "caution": "Some of these results are doubtful; see the notes after them.", "values": {"magnetic_order": "antiferromagnetic", "kind_of_order_is_decided_in_this_method": true, "net_moment_μB_per_formula_unit": 0.0, "site_moments_μB": {"Cr": [2.76, -2.76], "S1": [0.06, -0.06], "S2": [0.03, -0.03]}, "with_spin_orbit": {"sizes_of_spin_moments_μB": {"Cr": 2.76}}, "without_it_on_the_same_k_points": {"sizes_of_spin_moments_μB": {"Cr": 2.76}}, "list_of_orders": [{"order": "the ground state's order (spins opposed in none of the Cr–Cr pairs at 3.57 Å, all at 6.25 Å and none at 7.28 Å)", "energy_meV_per_magnetic_atom": -18.0}, {"order": "spins opposed in none of the Cr–Cr pairs at 3.57 Å, half at 6.25 Å and all at 7.28 Å", "energy_meV_per_magnetic_atom": -9.6}, {"order": "spins opposed in half of the Cr–Cr pairs at 3.57 Å, half at 6.25 Å and all at 7.28 Å", "energy_meV_per_magnetic_atom": -2.7}, {"order": "spins opposed in half of the Cr–Cr pairs at 3.57 Å, half at 6.25 Å and none at 7.28 Å", "energy_meV_per_magnetic_atom": -0.1}, {"order": "parallel spins", "energy_meV_per_magnetic_atom": 0}, {"order": "spins opposed in all of the Cr–Cr pairs at 3.57 Å, all at 6.25 Å and none at 7.28 Å", "energy_meV_per_magnetic_atom": 7.2}]}, "structure": {"cell": {"a": 7.147, "b": 7.283, "c": 10.155}, "sites": [["Cu", "4e", 0, 0.25, 0.6331], ["Cr", "4c", 0.25, 0.25, 0.25], ["Sn", "4a", 0, 0, 0], ["S", "8h", 0, 0.0213, 0.25], ["S", "8i", 0.2487, 0.25, 0.4891]], "relaxed_in": "r²SCAN", "starting_structure": "a calculated one from the Materials Project"}, "ground_state": {"method": "r²SCAN", "program": "dft", "energy_above_hull_meV_per_atom": 0}, "notes_on_the_results": {"notes": ["By their coarse meshes of k-points, the list's energies can be several meV off.", "Spins are parallel out to 3.57 Å, and opposed in all of the Cr–Cr pairs at 6.25 Å and in none at 7.15 Å. The spins form alternating (001) layers, 5.1 Å apart.", "This is the lowest state found from nine collinear starts. The list's distances and energies, per Cr, are from rougher runs with fewer k-points, on the structure relaxed from parallel spins. With the two compared states relaxed and with the full k-points, this state lies 18.2 meV per Cr below parallel spins. The list leaves out further states, from +8.9 up.", "Without a U, the gap in r²SCAN of a compound with moments on an open d shell can be several times too narrow."]}}